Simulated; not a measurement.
{"formula": "FeTiO3", "space_group": "R-3", "property": "relaxed structure and ground state", "method": {"name": "MS2", "program": "VASP 6.6.1", "in_general": "The crystal is relaxed with density functional theory in VASP, a plane-wave PAW code, using MS2, a meta-GGA functional, with spin. DFT starts from a learned potential's guess (PET-MAD or PET-OMat) where that lies near the starting structure, and from the starting structure too where the guess goes far. A few collinear magnetic orders are tried wherever a moment survives, and the relaxation keeps the starting symmetry unless such an order lowers it. All this is at 0 K, for perfectly ordered crystals, without zero-point energy, spin–orbit coupling, a Hubbard U or long-range dispersion forces. VASP gives the energies, forces and stresses, and our own optimiser moves the atoms and the cell, with the stress corrected for the finite cutoff. In our tests, runs on one structure settled in states up to 0.17 eV per atom apart, and volumes were up to 8% too small."}, "structure": {"cell": {"a": 5.011, "c": 13.114}, "sites": [["Fe", "6c", 0, 0, 0.1587], ["Ti", "6c", 0, 0, 0.3533], ["O", "18f", 0.0188, 0.3559, 0.9161]], "relaxed_in": "MS2", "starting_structure": "a measured one from the Crystallography Open Database", "before_relaxation": {"space_group": "R-3", "cell": {"a": 5.088, "c": 14.091}, "sites": [["Fe", "6c", 0, 0, 0.1446], ["Ti", "6c", 0, 0, 0.3536], ["O", "18f", 0.0162, 0.373, 0.9217]]}}, "values": {"volume_Å3_per_atom": 9.51, "density_g_per_cm3": 5.3, "formation_energy_eV_per_atom": -2.385, "band_gap_eV": 0.86, "least_direct_gap_eV": 0.9, "magnetic_order": "none"}, "measured": ["Measured at an unlisted temperature: a = 5.088 Å and c = 14.091 Å (Yamanaka et al., Physics and Chemistry of Minerals, 2007; COD 9010912). The relaxed volume is 9.7% smaller. In the measured cell, the relaxed fractional coordinates put every atom within 0.20 Å of its measured place."], "notes_on_the_results": {"notes": ["Relaxed FeTiO₃: space group R-3, 10 atoms in the primitive cell, 9.51 Å³ per atom, 5.30 g/cm³", "Neighbours: Fe has 6 O (3 at 1.97 and 3 at 2.00 Å) [FeO₆ octahedron, angles 86 to 98°]. Ti has 6 O (3 at 1.91 and 3 at 2.08 Å) [TiO₆ octahedron, angles 82 to 102°]. O has 2 Ti at 1.91 and 2.08 Å and 2 Fe at 1.97 and 2.00 Å. The shortest Fe–Ti distance is 2.55 Å, Fe–Fe 2.90 Å and Ti–Ti 2.94 Å.", "Formation energy: −2.385 eV per atom, from ferromagnetic bcc Fe (space group Im-3m), hcp Ti (space group P6_3/mmc) and O₂ molecules.", "Magnetism: no moments.", "This is the lowest state found from 21 collinear starts. On one structure close to the final one, rougher runs with fewer k-points give the states these energies in meV per Fe, by the share of Fe–Fe pairs that are opposed: parallel (3.3 μB on Fe), 0; none at 2.90 Å and all at 4.16 Å (3.3 μB on Fe), +2.6; 1/3 at 2.90 Å and none at 4.16 Å (3.3 μB on Fe), +15.1; 1/3 at 2.90 Å and all at 4.16 Å (3.3 μB on Fe), +19.5; all at 2.90 Å and all at 4.16 Å (3.2 μB on Fe), +35. With each relaxed and with the full k-points, this state lies 155 meV per Fe below parallel spins. The list leaves out further states, from +41 up.", "Band gap (MS2): 0.86 eV, indirect, from a point near k = (0.48, −0.17, 1.42) to the zone-boundary point k = (0, 0.5, 1). The least direct gap is 0.90 eV, at a point near k = (0.16, 0.33, 1.27). Here k is in the reciprocal axes of the conventional cell."]}, "run_times": {"this_calculation": ["VASP, MS2 single point, 16 runs: from 2.5 min (10 atoms, 98 k-points, light settings) to 12 min (20 atoms, 49 k-points, spin-polarised, light settings) on 4 vCPUs, summing to 1.9 h.", "VASP, MS2 single point, 16 runs (spin-polarised): from 5.8 min (20 atoms, 64 k-points, light settings) to 82 min (40 atoms, 64 k-points, light settings) on 16 vCPUs, summing to 4.7 h.", "The learned potential PET-OMat, finite-difference Hessian to precondition DFT's relaxation, 9 runs: from 8 s (10 atoms) to 17 s (20 atoms) on 4 vCPUs, summing to 98 s.", "VASP, MS2 relaxation, 6 runs: from 7.5 min (10 atoms, 98 k-points, 5 steps) to 55 min (20 atoms, 50 k-points, spin-polarised, 8 steps) on 16 vCPUs, summing to 2.4 h.", "VASP, MS2 relaxation, 3 runs (20 atoms, spin-polarised): from 56 min (60 k-points, 7 steps) to 90 min (60 k-points, 12 steps) on 32 vCPUs (Intel Xeon), summing to 3.7 h.", "VASP, MS2 single point with band energies (10 atoms, 6×6×6 k-mesh, bands at 317 k-points): 7.6 min on 16 vCPUs (AMD EPYC).", "Together these used 242 vCPU-hours."]}}